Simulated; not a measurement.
{"formula": "LaNb7O12", "space_group": "P2_1/c", "property": "Seebeck coefficient against doping and temperature", "of": {"carriers": "holes"}, "method": {"name": "Boltzmann equation at a constant relaxation time, on HSE06's bands without spin–orbit coupling, as our own script fitted them to its levels and r²SCAN's", "program": "The DFT code and BoltzTraP2 26.3.1", "known_error": "In our tests on 16 doped crystals with gaps under 1 eV in r²SCAN, it missed 66 measured coefficients by 20 μV/K in the median, and nine in ten by under 70. Those tests were with spin–orbit coupling."}, "notes": ["BoltzTraP2 interpolated the bands from 58 k-points that symmetry leaves distinct, and misses further points near the edges by about 4 meV.", "Each mass is that of one parabolic band with as many holes and the same conductivity or Seebeck coefficient. Those are of the holes alone, and count the undoped crystal's own among them.", "The values without an axis are for grains of all orientations side by side. In so low a symmetry the axes are the conductivity's principal ones, which are found anew at each doping and temperature.", "While one sign of carrier conducts, the coefficient depends on how the relaxation time changes with energy, and not on its length. The second set of values has scattering in proportion to the density of states, which in doped crystals missed measurements by more, nearly always falling short, and sometimes had the wrong sign.", "The highest power factor is sought among the dopings of 10¹⁷ to 10²¹ per cm³ that give the coefficient the carriers' own sign, and leave the Fermi level within 0.5 eV of the gap.", "Doping only moves the Fermi level in the static crystal's bands, which is crude at 10²¹ per cm³. Phonon drag and polarons are left out, and whether the crystal can be so doped or so heated isn't calculated."], "caution": "Some of these results are doubtful; see the notes after them.", "structure": {"cell": {"a": 10.797, "b": 9.226, "c": 10.341, "beta": 104.35}, "sites": [["La", "4e", 0.3335, 0.017, 0.0508], ["Nb", "4e", -0.0001, 0.1146, 0.8398], ["Nb", "4e", 0.1489, 0.6273, 0.9613], ["Nb", "4e", 0.1553, 0.1254, 0.6176], ["Nb", "4e", 0.2799, 0.1159, 0.4075], ["Nb", "4e", 0.2824, 0.6235, 0.2324], ["Nb", "4e", 0.4118, 0.6343, 0.0319], ["Nb", "4e", 0.419, 0.1192, 0.6846], ["O", "2a", 0, 0, 0], ["O", "2c", 0, 0, 0.5], ["O", "4e", 0.0043, 0.2323, 0.6839], ["O", "4e", 0.1363, 0.741, 0.621], ["O", "4e", 0.1388, 0.5056, 0.7839], ["O", "4e", 0.1508, 0.0089, 0.7937], ["O", "4e", 0.1508, 0.236, 0.9541], ["O", "4e", 0.2809, 0.7291, 0.4208], ["O", "4e", 0.2912, 0.2313, 0.2206], ["O", "4e", 0.4139, 0.7304, 0.6873], ["O", "4e", 0.4238, 0.2491, 0.0186], ["O", "4e", 0.4292, 0.502, 0.3562], ["O", "4e", 0.4309, 0.5007, 0.8621]], "relaxed_in": "r²SCAN", "starting_structure": "a calculated one from the Materials Project"}, "values": {"net_doping_per_cm3": [1e+18, 1e+19, 1e+20, 1e+21], "seebeck_coefficient_microvolt_per_K": {"300 K": [586, 389, 203, 39], "600 K": [670, 471, 275, 90], "900 K": [562, 516, 320, 131]}, "seebeck_coefficient_with_scattering_by_density_of_states_microvolt_per_K": {"300 K": [504, 308, 128, 6], "600 K": [609, 411, 217, 41], "900 K": [532, 464, 268, 80]}, "seebeck_coefficient_by_axis_microvolt_per_K": {"best conducting": {"300 K": [588, 390, 202, 28], "600 K": [664, 466, 269, 84], "900 K": [578, 511, 315, 126]}, "second": {"300 K": [608, 412, 225, 49], "600 K": [680, 482, 284, 85], "900 K": [564, 515, 319, 121]}, "third": {"300 K": [539, 342, 155, 61], "600 K": [661, 464, 272, 135], "900 K": [499, 538, 346, 175]}}, "conductivity_over_relaxation_time_1e18_per_ohm_m_s": {"300 K": [0.011, 0.11, 0.97, 5.5], "600 K": [0.0064, 0.064, 0.61, 4.1], "900 K": [0.0051, 0.042, 0.41, 3.1]}, "conductivity_over_relaxation_time_by_axis_1e18_per_ohm_m_s": {"best conducting": {"300 K": [0.017, 0.17, 1.6, 8.3], "600 K": [0.01, 0.1, 0.95, 6.1], "900 K": [0.0076, 0.064, 0.62, 4.6]}, "second": {"300 K": [0.01, 0.1, 0.95, 7.0], "600 K": [0.0069, 0.069, 0.66, 4.8], "900 K": [0.0055, 0.046, 0.45, 3.4]}, "third": {"300 K": [0.0053, 0.052, 0.4, 1.3], "600 K": [0.0024, 0.024, 0.22, 1.4], "900 K": [0.0021, 0.017, 0.16, 1.3]}}, "undoped_seebeck_coefficient_microvolt_per_K": {"600 K": -77, "900 K": -83}, "undoped_seebeck_coefficient_with_scattering_by_density_of_states_microvolt_per_K": {"600 K": 44, "900 K": -40}, "undoped_seebeck_coefficient_by_axis_microvolt_per_K": {"best conducting": {"600 K": 20, "900 K": -26}, "second": {"600 K": -50, "900 K": -77}, "third": {"600 K": -374, "900 K": -241}}, "undoped_conductivity_over_relaxation_time_1e18_per_ohm_m_s": {"600 K": 4.3e-05, "900 K": 0.0029}, "undoped_conductivity_over_relaxation_time_by_axis_1e18_per_ohm_m_s": {"best conducting": {"600 K": 6.1e-05, "900 K": 0.004}, "second": {"600 K": 4.5e-05, "900 K": 0.0032}, "third": {"600 K": 2.4e-05, "900 K": 0.0016}}, "undoped_carriers_of_each_sign_per_cm3": {"600 K": 3100000000000000.0, "900 K": 3.1e+17}, "fermi_level_below_the_valence_band_top_eV": {"300 K": [-0.11, -0.05, 0.01, 0.12], "600 K": [-0.3, -0.18, -0.06, 0.1], "900 K": [-0.5, -0.33, -0.15, 0.06]}, "conductivity_mass_in_electron_masses": {"300 K": [2.6, 2.6, 2.9, 5.1], "600 K": [4.4, 4.4, 4.6, 6.9], "900 K": [6.6, 6.7, 6.9, 9.1]}, "seebeck_mass_in_electron_masses": {"300 K": [2.1, 2.1, 2.1, 1.3], "600 K": [2.0, 2.0, 1.9, 1.6], "900 K": [1.9, 1.9, 1.9, 1.7]}, "highest_power_factor_over_relaxation_time_1e10_W_per_m_K2_s": {"300 K": 4.2, "600 K": 5.6, "900 K": 6.2}, "doping_at_that_power_factor_per_cm3": {"300 K": 2e+20, "600 K": 3e+20, "900 K": 5e+20}, "seebeck_coefficient_at_that_power_factor_microvolt_per_K": {"300 K": 166, "600 K": 189, "900 K": 192}, "gap_of_these_bands_eV": 1.21}, "ground_state": {"method": "r²SCAN", "program": "dft", "energy_above_hull_meV_per_atom": 0, "magnetic_order": "none"}, "notes_on_the_results": {"notes": ["The bands are r²SCAN's, corrected by a fit to HSE06's own levels at 34 k-points. Near the edges the fit misses a point that is left out of it by about 8 meV, on average.", "The bands have a gap of 1.21 eV, against a gap of 0.61 eV in r²SCAN. HSE06 places f bands only roughly, so these results would be unreliable if the narrow f bands of La lay near a band edge, which this calculation doesn't tell.", "Within 0.3 eV of their top, the valence bands have maxima at Γ (one valley), at the zone-boundary point k = (0, 0.5, 0) (one valley, 0.16 eV lower), at the zone-boundary point k = (0.5, 0, −0.5) (one valley, 0.16 eV lower), at the zone-boundary point k = (0, 0.5, 0) (one valley, 0.27 eV lower) and further off at other points. Here k is in the reciprocal axes of the conventional cell. Near the valence band's top the fit misses one of HSE06's own levels by 26 meV, so a valley there may be only the fit's, and the holes' masses and coefficients may be well off. Valleys with a barrier of under 15 meV between them count as one.", "These bands leave out spin–orbit coupling, which in so large a cell could need more than the 108 GiB of memory that we gave a run. It would change the coefficient wherever it splits or moves a band's edge. In the DFT code's r²SCAN, the bands have a gap of 0.61 eV with it, and a gap of 0.61 eV without.", "The undoped crystal's own electrons and holes change the coefficient by 10 μV/K or more up to 10¹⁸ per cm³ at 900 K, and the second set's often at heavier doping and lower temperature too. Those values hang on the gap, and on giving electrons and holes the same relaxation time.", "The undoped values hang on the gap, and the coefficient above all on the assumption that electrons and holes have the same relaxation time. At 600 K the two sets disagree even in its sign, so the bands alone don't settle it. At 600 K they hold only for a perfect crystal, since a real one's defects can outnumber so few carriers. At 600 K the coefficient can be tens of μV/K off, since the sums count no state over 18 kT from the Fermi level. At 300 K the gap is too wide for the sums to give them.", "The remaining notes are on the crystal's structure and ground state.", "At its size, the gap in r²SCAN is typically 20 to 40% too narrow, by our tests, and can be under half the real one."]}, "run_times": {"this_property": ["r²SCAN single point with band energies, 5 runs (80 atoms, 24 k-points): from 28 s (bands at 4 k-points) to 72 s (bands at 15 k-points) on 16 vCPUs, summing to 4.2 min.", "Gaussian-process model of a hybrid's correction to the bands, 3 runs: 2 s each on 4 vCPUs (AMD EPYC), summing to 6 s.", "HSE06 single point with band energies, 5 runs (80 atoms, 6 k-points, bands at 6 k-points, light settings): 47 s to 1.7 min each on 32 vCPUs, summing to 5.6 min.", "BoltzTraP2, band interpolation and Boltzmann transport (80 atoms, 34 bands, 58 irreducible k-points): 5 s on 4 vCPUs (AMD EPYC).", "BoltzTraP2, band interpolation and search for valleys (80 atoms, 34 bands, 58 irreducible k-points): 3 s on 4 vCPUs (AMD EPYC).", "Together these used 4.1 vCPU-hours."]}}